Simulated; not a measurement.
{"material": "amorphous In₂O₃", "defect": "H in place of O", "method": "These results are calculated by density functional theory, in the hybrid HSE06 unless a key names another functional. The film is modelled by 6 periodic cells, with no surface, which were chosen from 8 for a low energy and a wide gap. First the learned potential PET-MAD-S 1.6 quenched them from the melt at about 60 K/ps, with springs to keep hot anions from pairing. r²SCAN then aged each by keeping whichever of over 100 local disturbances lowered it, and r²SCAN+rVV10 relaxed it to zero stress. Plain r²SCAN then relaxed its atoms once more. Each site is a random O atom of a cell. The film only relaxes about the defect, and isn't melted or annealed with it, so an impurity that was there during growth may be bonded otherwise. Our plane-wave PAW DFT code relaxed each charge at fixed volume and spin, first in r²SCAN (500 eV) from distorted starts and from the neighbouring charges' structures, and then in HSE06 (450 eV) from the best of those, at the k-point (¼, ¼, ¼), with Γ too for the band edges. Spin–orbit coupling and zero-point motion are left out. Charged cells have Kumagai and Oba's correction, and vertical levels that of Gake et al., both in our own code, with the film's dielectric constants from perturbation theory in r²SCAN, at Γ in one to three of its cells.", "known_error": "In our tests, mostly on vacancies, H and main-group guests in oxides and nitrides, a site's thermodynamic level in HSE06 moved by 0.05 eV in VASP at the same structures (root mean square), by 0.2 in a cell four times as large, and by 0.2 with 60% more starts, which moved a mean of six sites by 0.1. Most hardly moved, and a few by 1 eV or more. Those starts moved HSE06's vertical levels by 0.4 eV, and formation energies in both HSE06 and r²SCAN by 0.2, apart from two sites in Si₃N₄. Where we compared them, HSE06's gaps of such cells lay from about 1.5 eV under measured ones (SiO₂ and AlN) to about 1 over (Nb₂O₅), so whether a level near an edge is in a real film's gap isn't settled.", "check_against_measurements": "In HSE06, eleven vertical levels in amorphous oxides were 0.9 eV from measured absorption, photoemission and detrapping energies (root mean square), which misses our bar of 0.6, though an absorption also has the attraction that these leave out. The error in a change was 1.2 eV, against 2.1 for predicting none. HSE06's thermodynamic levels in two silicate glasses failed against redox potentials in melts: under 80% of pairs were in order, and changes were worse than predicting none. A melt compensates each charge and these cells don't, and the errors follow the defect's charge, by about 1 eV for each unit.", "definitions": "A level is the Fermi level at which two relaxed charges are equal in energy, whatever barrier lies between them. A vertical level keeps the atoms of its first charge, and has no attraction between electron and hole. Each method's edges are its own highest filled and lowest empty levels of the same cell with nothing added. They can be tail states, and they and the film's own traps can lie on the miscoordinated atoms that a fast quench leaves. U is the level at which a charge gains an electron less that at which it loses one. It is given only at sites where every carrier is on or beside the defect, so its mean needn't be the difference of the mean levels. A carrier counts as spread if under about half of it lies in a sphere of 15 atoms' volume. So small a cell can't hold a shallow, hydrogen-like state. A state with no unpaired electron is spin-restricted. Each method has its own state of each charge, which is the lowest that it found, except that one with a spread carrier has to be 0.7 eV lower to count, and one with a carrier trapped elsewhere 0.5 eV. Charges that weren't tried can be lower, as the film itself can trap further carriers. A bond is any contact within 0.45 Å of the covalent radii's sum that no third atom bridges at over 80°. Formation energies have the Fermi level at the method's own valence edge, and exchange atoms with H₂ molecules and O₂ molecules. They leave out what the glass itself gained, where undoing the defect shows a gain. An atom's spin or share is that in its Voronoi cell.", "charges_tried": ["+1", "0", "−1"], "site": "6 of 6", "place_angstrom": [8.54, 4.75, 8.85], "bonds_of_the_O_that_was_there_in_r2scan": "In at 2.12, In at 2.16, In at 2.17, In at 2.45 Å", "the_host_cells_atoms_by_number_of_bonds_in_r2scan": {"In": {"4": 2, "5": 14, "6": 26}, "O": {"3": 18, "4": 45}}, "structure_before_relaxing_made_from_the_r2scan_host": {"lattice_angstrom": [[11.259, -0.035, -0.654], [-0.027, 11.028, 0.091], [-0.638, 0.089, 11.024]], "positions_angstrom": {"In1": [0.72, 10.88, 9.2], "In2": [7.15, 8.45, 10.65], "In3": [4.49, 6.58, 10.65], "In4": [0.12, 1.04, 3.7], "In5": [6.17, 4.48, 4.5], "In6": [6.63, -0.08, 4.91], "In7": [7.61, 6.42, 7.94], "In8": [10.41, 7.83, 2.29], "In9": [1.18, 4.99, 9.66], "In10": [8.27, 10.17, 2.39], "In11": [10.81, 8.02, 9.07], "In12": [3.63, 9.6, 10.62], "In13": [7.71, 7.74, 4.87], "In14": [8.23, 2.53, 2.06], "In15": [1.79, 7.67, 4.61], "In16": [1.99, 6.27, 1.59], "In17": [2.97, 4.67, 5.1], "In18": [6.49, 0.82, 10.46], "In19": [0.87, 2.53, 6.79], "In20": [9.32, 2.75, 8.66], "In21": [5.06, 8.12, 2.64], "In22": [4.71, 7.29, 5.83], "In23": [-0.7, 5.95, 6.53], "In24": [1.87, 10.05, 2.02], "In25": [1.62, 2.41, 0.79], "In26": [3.01, 10.61, 6.04], "In27": [4.08, 4.63, 8.11], "In28": [4.63, 3.55, 1.15], "In29": [5.5, 9.62, 8.06], "In30": [9.04, 2.07, 5.19], "In31": [2.17, 7.76, 7.84], "In32": [10.31, 10.77, -0.1], "In33": [6.56, 4.09, 10.12], "In34": [7.63, 5.96, 1.83], "In35": [10.71, 9.65, 5.24], "In36": [3.25, 1.99, 3.69], "In37": [8.71, 10.1, 7.73], "In38": [10.16, 5.12, -0.29], "In39": [6.27, 1.98, 7.12], "In40": [0.11, 4.35, 3.65], "In41": [3.28, 1.84, 8.97], "In42": [5.28, 0.47, 1.94], "O43": [10.8, 5.76, 1.65], "O44": [1.98, 3.65, 8.28], "O45": [2.46, 2.71, 5.44], "O46": [6.4, 7.57, 1.16], "O47": [0.03, 9.66, 11.04], "O48": [4.36, 3.42, 9.99], "O49": [8.71, 8.06, 8.79], "O50": [2.01, 0.73, 7.52], "O51": [0.33, 6.61, 8.25], "O52": [1.97, 5.71, 3.6], "O53": [1.72, 1.25, 10.27], "O54": [8.78, 3.69, 0.42], "O55": [10.75, 9.52, 7.48], "O56": [9.86, 0.67, 8.89], "O57": [3.73, 7.26, 1.06], "O58": [8.85, 0.79, 0.81], "O59": [7.88, 0.71, 6.55], "O60": [6.47, 7.98, 6.83], "O61": [3.58, 1.78, 1.6], "O62": [7.17, 2.28, 9.05], "O63": [5.83, 5.66, 8.89], "O64": [2.01, 9.12, 9.42], "O65": [6.0, 6.63, 4.13], "O66": [10.35, 10.03, 3.13], "O67": [0.6, 0.63, 1.64], "O68": [1.29, 2.82, 2.88], "O69": [7.2, 10.22, 9.25], "O70": [0.07, 6.41, 10.91], "O71": [4.99, 0.82, 3.92], "O72": [8.54, 7.45, 2.99], "O73": [7.96, 0.91, 3.56], "O74": [4.39, 3.87, 3.46], "O75": [1.46, 9.16, 6.14], "O76": [-1.11, 3.02, 7.43], "O77": [10.92, 0.86, 5.14], "O78": [4.58, 0.19, 9.49], "O79": [11.7, 4.45, 5.03], "O80": [3.84, 8.84, 7.1], "O81": [8.66, 9.43, 5.66], "O82": [3.89, 9.91, 1.58], "O83": [-0.4, 3.61, 10.58], "O84": [6.63, 9.36, 3.66], "O85": [3.76, 8.4, 4.26], "O86": [5.19, 0.07, 6.49], "O87": [10.0, 2.68, 3.29], "O88": [10.95, 7.44, 4.43], "O89": [6.58, 10.27, 0.96], "O90": [7.65, 4.31, 3.07], "O91": [8.5, 6.41, -0.04], "O92": [9.36, 9.09, 0.81], "O93": [2.63, 6.5, 6.2], "O94": [7.21, 3.11, 5.65], "O95": [1.22, 8.18, 2.58], "O96": [2.67, 4.4, 0.62], "O97": [8.54, 6.17, 6.06], "O98": [4.43, 2.69, 7.41], "O99": [2.13, 0.1, 3.97], "O100": [5.13, 8.39, 9.74], "O101": [6.36, 2.08, 1.05], "O102": [3.0, 6.17, 9.16], "O103": [4.83, 5.14, 6.11], "O104": [6.05, 4.98, 0.72], "H105": [8.54, 4.75, 8.85]}}, "gap_in_hse06_ev": 1.91, "gap_in_r2scan_ev": 0.88, "levels": [{"charges": "+1/0", "above_valence_edge_in_hse06_ev": null, "below_conduction_edge_in_hse06_ev": null, "notes_on_hse06": ["Here there is no value, as a carrier is spread over the cell at charge 0."]}, {"charges": "0/−1", "above_valence_edge_in_hse06_ev": null, "below_conduction_edge_in_hse06_ev": null, "notes_on_hse06": ["Here there is no value, as a carrier is spread over the cell at charge 0 and −1."]}], "states_in_hse06": [{"charge": "+1", "unpaired_electrons": 0, "lowest_of_the_charges_tried_at_fermi_levels": "throughout the gap", "formation_energy_in_hse06_ev": 0.51, "formation_energy_in_r2scan_ev": 1.59, "correction_included_in_hse06_ev": 0.07, "bonds_of_the_added_H": "In at 1.98, In at 2.13 Å", "unpaired_electrons_tried_in_either_method": [0], "starts": {"HSE06": 1, "r²SCAN": 6}, "largest_force_ev_per_angstrom": 0.04, "relaxed_positions_of_atoms_that_moved_over_0.15_angstrom": {"In20": [9.35, 2.58, 8.74], "In28": [4.51, 3.65, 1.2], "In33": [6.34, 3.95, 10.26], "O54": [8.78, 3.63, 0.24], "O63": [5.96, 5.49, 8.87], "O76": [-1.18, 2.91, 7.51], "O79": [11.55, 4.41, 5.07], "O101": [6.4, 2.15, 0.91], "H105": [8.81, 5.06, 8.76]}}, {"charge": "0", "unpaired_electrons": 1, "carriers": "some spread over the cell", "bonds_of_the_added_H": "In at 1.97, In at 2.15 Å", "atoms_with_most_spin": [{"atom": "In26", "spin": 0.03, "from_the_added_atom_angstrom": 8.4, "bonds": "O at 2.10, O at 2.18, O at 2.23, O at 2.24, O at 2.26 Å"}], "unpaired_electrons_tried_in_either_method": [1], "starts": {"HSE06": 2, "r²SCAN": 10}, "largest_force_ev_per_angstrom": 0.007, "relaxed_positions_of_atoms_that_moved_over_0.15_angstrom": {"In20": [9.35, 2.58, 8.73], "In28": [4.51, 3.65, 1.2], "In33": [6.34, 3.95, 10.26], "O48": [4.22, 3.48, 10.03], "O54": [8.78, 3.64, 0.25], "O63": [5.96, 5.49, 8.87], "O101": [6.4, 2.15, 0.91], "H105": [8.79, 5.05, 8.75]}}, {"charge": "−1", "unpaired_electrons": 0, "carriers": "some spread over the cell", "bonds_of_the_added_H": "In at 1.96, In at 2.15 Å", "other_minima": [{"uncorrected_energy_over_this_in_hse06_ev": 0.86, "unpaired_electrons": 2}], "unpaired_electrons_tried_in_either_method": [0, 2], "starts": {"HSE06": 2, "r²SCAN": 13}, "largest_force_ev_per_angstrom": 0.017, "relaxed_positions_of_atoms_that_moved_over_0.15_angstrom": {"In20": [9.35, 2.59, 8.72], "In28": [4.51, 3.65, 1.21], "In33": [6.33, 3.94, 10.27], "O48": [4.22, 3.48, 10.03], "O54": [8.77, 3.65, 0.26], "O63": [5.96, 5.49, 8.87], "O101": [6.4, 2.16, 0.91], "H105": [8.79, 5.05, 8.75]}}]}